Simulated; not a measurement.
{"material": "amorphous Zn₆₀In₄₀ oxide", "family": "amorphous oxide semiconductors", "design": {"base": "In", "second": "Zn", "second_percent": 60, "third": null, "third_percent": 0, "fourth": null, "fourth_percent": 0}, "nominal_atomic_percent": {"In": 18.18, "O": 54.55, "Zn": 27.27}, "method": "One cell of this glass, which learned potentials quenched from the melt and DFT then relaxed. One cell's values scatter about the glass's. Springs kept the hot anions from pairing. So fast a quench leaves more disorder than a real glass has, and the composition may really crystallise or unmix. VASP then calculated the cells in r²SCAN+rVV10 at one k-point, without spin. A learned potential proposes how the ions follow a strain or a field, and directions in which it slides are pinned. That can leave one cell's modulus a fifth too high. The moduli are Voigt's averages, an upper bound. Neighbours are counted within 1.32 times the cation's usual distance to its three nearest anions, and their means are over the cations. The mean bond length averages each kind of bond's median. The formation energy is from the elements' crystals and molecules, with no correction. The electrons' responses are plain r²SCAN's. The spectrum is of independent electrons on a finer mesh, with the empty bands raised by HSE06's shift. Tauc's line is fitted where α is 30,000 to 200,000 per cm, and no gap is given where it ends well below the cells' lowest transitions. The index is at 633 nm, from ε∞ in a finite field, with that spectrum's dispersion.", "check_against_measurements": {"summary": "Against measurements on dense films and bulk glasses of oxides and oxynitrides, this method's mean error, and its root-mean-square error in a change, were: density 1% low and 5% (45 cases); Young's modulus 18% low and 21% (29 cases); index 1% high and 3% (34 cases); dielectric constant κ 3% low and 37% (76 cases); Tauc gap 13% low and 23% (31 cases, and 1 with no value). Over amorphous materials of all sorts, they were 1% high and 2% for 50 bond lengths, and 1% high and 13% for 53 coordination numbers. No formation energy or thermal conductivity was compared.", "properties": {"density": {"bar": "met", "least_change_taken_as_resolved": "12%"}, "Young's modulus": {"bar": "missed, with an error in a change of 21% (23% among films), against a bar of 11% and 64% for predicting no change", "least_change_taken_as_resolved": "26%"}, "refractive index": {"bar": "missed, with an error in a change of 4.1% among films, against a bar of 3.5% and 19% for predicting no change", "least_change_taken_as_resolved": "7%"}, "dielectric constant κ": {"bar": "missed, with an error in a change of 37% (45% among films), against a bar of 15% and 90% for predicting no change", "least_change_taken_as_resolved": "57%"}, "mean bond length": {"bar": "missed, with an error in a change of 2.7% among films, against a bar of 2% and 22% for predicting no change", "least_change_taken_as_resolved": "4%"}, "mean coordination number": {"bar": "missed, with an error in a change of 13% (15% among films), against a bar of 10% and 69% for predicting no change", "least_change_taken_as_resolved": "17%"}}}, "atoms_in_the_cell": {"In": 18, "O": 54, "Zn": 27}, "density_g_per_cm3": 6.193, "youngs_modulus_gpa": 91.266, "mean_coordination": 4.644, "mean_bond_length_angstrom": 2.06, "formation_energy_ev_per_atom": -1.633, "static_dielectric_constant": 13.688, "bulk_modulus_gpa": 94.602, "shear_modulus_gpa": 34.075, "hse06_gap_between_levels_at_gamma_ev": 2.185, "failures": [], "structure_from_the_learned_potential": {"cubic_cell_side_angstrom": 10.835, "positions_angstrom": {"In": [[7.54, 9.771, 1.653], [0.109, 2.634, 4.599], [3.364, 1.826, 5.014], [5.686, 1.942, 7.815], [0.427, 7.923, 6.624], [3.478, 7.569, 5.43], [1.67, 6.548, 0.684], [8.585, 0.054, 9.516], [4.315, 4.848, 2.682], [9.226, 9.02, 4.554], [6.473, 9.108, 7.391], [5.511, 9.902, 4.388], [6.62, 3.237, 5.064], [4.144, 7.576, 8.967], [5.199, 1.822, 2.137], [9.748, 6.092, 9.672], [0.058, 3.057, 10.176], [4.625, 4.623, 9.885]], "O": [[3.625, 3.029, 3.209], [4.286, 5.711, 4.803], [7.696, 10.367, 4.605], [7.554, 2.305, 6.641], [10.03, 4.152, 5.768], [9.392, 7.356, 5.722], [5.713, 9.042, 2.407], [0.444, 6.322, 8.037], [2.681, 8.365, 10.507], [5.414, 0.01, 6.612], [1.623, 1.306, 3.86], [9.977, 2.141, 2.681], [1.438, 2.059, 0.603], [1.278, 10.081, 1.87], [7.164, 9.4, 10.46], [9.407, 2.021, 9.19], [4.835, 2.978, 6.135], [0.896, 4.203, 3.186], [6.655, 3.266, 3.046], [3.75, 5.615, 8.035], [0.306, 9.566, 7.97], [8.257, 6.501, 0.34], [1.557, 6.538, 5.411], [3.136, 6.516, 2.272], [5.11, 6.694, 10.688], [4.629, 3.461, 0.832], [8.27, 10.1, 7.603], [6.469, 7.2, 8.303], [6.938, 0.864, 1.516], [10.813, 4.902, 0.292], [8.778, 4.684, 8.516], [3.379, 9.336, 4.38], [0.347, 9.553, 5.113], [6.747, 1.25, 9.479], [5.71, 8.123, 5.567], [8.322, 3.593, 0.751], [3.811, 2.461, 8.901], [9.63, 10.587, 0.502], [2.147, 3.511, 5.956], [5.018, 1.002, 4.022], [7.142, 5.204, 5.712], [4.139, 0.492, 0.638], [0.04, 7.715, 10.483], [10.145, 1.427, 6.155], [2.458, 0.744, 6.724], [8.896, 5.327, 3.086], [6.031, 6.066, 2.644], [2.908, 8.345, 7.32], [2.633, 5.069, 10.468], [4.843, 9.561, 8.864], [9.052, 8.687, 2.515], [0.42, 7.141, 2.269], [0.9, 3.56, 8.369], [6.221, 3.969, 8.753]], "Zn": [[5.607, 10.7, 10.288], [8.149, 2.175, 2.1], [3.3, 2.124, 10.702], [1.923, 2.761, 2.375], [9.386, 3.06, 7.364], [4.898, 7.472, 1.702], [2.292, 2.438, 7.693], [3.799, 4.629, 6.335], [6.15, 6.462, 4.607], [1.203, 8.798, 9.355], [2.896, 9.916, 0.849], [1.727, 10.115, 3.807], [10.636, 8.939, 1.199], [10.102, 4.176, 2.027], [3.668, 10.2, 7.332], [7.117, 5.424, 7.701], [0.583, 0.092, 6.63], [6.905, 7.458, 10.222], [7.372, 4.95, 1.787], [0.08, 0.816, 1.559], [1.914, 5.258, 8.726], [0.809, 4.93, 6.467], [7.717, 3.171, 9.797], [1.375, 6.075, 3.555], [9.341, 6.817, 1.948], [8.314, 0.582, 6.145], [8.986, 5.605, 5.013]]}}, "structure_relaxed_by_dft": {"cubic_cell_side_angstrom": 10.798, "positions_angstrom": {"In": [[7.527, 9.743, 1.635], [0.136, 2.636, 4.595], [3.36, 1.818, 4.995], [5.666, 1.935, 7.772], [0.447, 7.916, 6.632], [3.471, 7.538, 5.411], [1.652, 6.524, 0.699], [8.59, 0.019, 9.453], [4.297, 4.841, 2.661], [9.192, 8.996, 4.558], [6.444, 9.078, 7.368], [5.491, 9.873, 4.363], [6.599, 3.24, 5.025], [4.124, 7.546, 8.939], [5.18, 1.818, 2.117], [9.707, 6.084, 9.652], [0.01, 3.062, 10.148], [4.608, 4.596, 9.84]], "O": [[3.615, 3.021, 3.193], [4.271, 5.688, 4.776], [7.665, 10.346, 4.544], [7.524, 2.304, 6.603], [9.992, 4.138, 5.744], [9.369, 7.34, 5.731], [5.684, 9.03, 2.377], [0.436, 6.31, 8.027], [2.676, 8.319, 10.488], [5.39, 0.015, 6.583], [1.626, 1.299, 3.842], [9.947, 2.121, 2.698], [1.411, 2.058, 0.584], [1.282, 10.037, 1.867], [7.162, 9.353, 10.4], [9.391, 1.978, 9.13], [4.818, 2.978, 6.101], [0.908, 4.189, 3.174], [6.652, 3.246, 3.006], [3.728, 5.597, 8.008], [0.28, 9.572, 7.987], [8.215, 6.454, 0.357], [1.551, 6.525, 5.41], [3.117, 6.514, 2.278], [5.088, 6.656, 10.646], [4.637, 3.459, 0.823], [8.259, 10.036, 7.538], [6.432, 7.166, 8.266], [6.901, 0.862, 1.459], [10.789, 4.907, 0.302], [8.756, 4.662, 8.501], [3.371, 9.31, 4.377], [0.346, 9.518, 5.115], [6.745, 1.223, 9.412], [5.697, 8.097, 5.539], [8.353, 3.552, 0.72], [3.805, 2.467, 8.863], [9.58, 10.554, 0.518], [2.117, 3.493, 5.923], [5.016, 1.009, 4.002], [7.115, 5.189, 5.691], [4.117, 0.498, 0.642], [0.025, 7.703, 10.456], [10.104, 1.428, 6.121], [2.448, 0.746, 6.706], [8.852, 5.285, 3.086], [6.016, 6.048, 2.62], [2.869, 8.313, 7.298], [2.634, 5.043, 10.457], [4.814, 9.529, 8.843], [9.006, 8.649, 2.526], [0.404, 7.121, 2.285], [0.885, 3.56, 8.349], [6.201, 3.944, 8.715]], "Zn": [[5.601, 10.673, 10.264], [8.137, 2.139, 2.074], [3.264, 2.111, 10.65], [1.924, 2.747, 2.344], [9.352, 3.043, 7.331], [4.88, 7.455, 1.678], [2.269, 2.438, 7.67], [3.772, 4.619, 6.309], [6.142, 6.444, 4.574], [1.205, 8.79, 9.349], [2.908, 9.863, 0.868], [1.716, 10.079, 3.802], [10.593, 8.901, 1.224], [10.075, 4.157, 2.031], [3.641, 10.168, 7.318], [7.091, 5.396, 7.671], [0.578, 0.108, 6.622], [6.881, 7.42, 10.185], [7.348, 4.912, 1.754], [0.083, 0.803, 1.569], [1.901, 5.243, 8.725], [0.793, 4.927, 6.467], [7.692, 3.123, 9.746], [1.373, 6.055, 3.562], [9.29, 6.787, 1.971], [8.278, 0.587, 6.1], [8.958, 5.598, 5.008]]}}, "run_times": ["melt and quench on the learned potential PET-MAD-S 1.6, 6 runs (99 atoms): 2,056 to 3,878 s each on 16 vCPUs (AMD EPYC, Intel Xeon).", "r²SCAN+rVV10 relaxation in VASP, 6 runs (99 atoms): 710 to 2,704 s each on 16 vCPUs (AMD EPYC, Intel Xeon).", "r²SCAN response to a field in VASP, 4 runs (99 atoms): 1,694 to 2,965 s each on 16 vCPUs (AMD EPYC, Intel Xeon).", "r²SCAN+rVV10 force constants in VASP, 4 runs (99 atoms): 1,509 to 2,227 s each on 16 vCPUs (AMD EPYC, Intel Xeon).", "r²SCAN+rVV10 elastic constants in VASP, 6 runs (99 atoms): 1,899 to 3,127 s each on 16 vCPUs (AMD EPYC, Intel Xeon).", "HSE06 levels in VASP, 4 runs (99 atoms): 244 to 322 s each on 16 vCPUs (AMD EPYC, Intel Xeon).", "r²SCAN optical spectrum in VASP, 4 runs (99 atoms): 1,388 to 2,127 s each on 16 vCPUs (AMD EPYC, Intel Xeon).", "r²SCAN response to a field in VASP (again, by damped steps, as the Born charges had missed their sum rule) (99 atoms): 6,464 s on 16 vCPUs (AMD EPYC)."]}